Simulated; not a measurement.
{"formula": "Ba8Rh2Ir", "space_group": "C2/m", "property": "magnetic ground state among collinear orders", "method": {"name": "r²SCAN+rVV10", "program": "dft", "known_error": "On metals with no moment on V to Ni or in an f shell in our tests, it told rightly whether a magnet has a net moment or is an antiferromagnet in 4 of 7, gave moments to 7 of 18 that have no magnetic order, and made weak magnets' moments several times too large. Its competing phases and elements may have used any of our builds. Put on one zero, their energies agreed within 0.13 meV per atom in nine of ten, but about one magnetic run in fifty ended in another state."}, "notes": ["The moments are spins alone, and a site's is that within a sphere whose radius is about 0.4 of its atom's shortest bond.", "The values with spin–orbit coupling rest on a further run, with no atom moved and the spins started along c. All the others leave it out."], "caution": "Some of these results are doubtful; see the notes after them.", "structure": {"cell": {"a": 13.333, "b": 9.664, "c": 7.584, "beta": 99.77}, "sites": [["Ba", "4i", 0.1642, 0, 0.3104], ["Ba", "4i", 0.4216, 0, 0.7454], ["Ba", "8j", 0.1306, 0.2028, 0.8275], ["Rh", "4i", 0.3161, 0, 1.0253], ["Ir", "2a", 0, 0, 0]], "relaxed_in": "r²SCAN+rVV10", "starting_structure": "a calculated one from the Alexandria database"}, "values": {"magnetic_order": "ferromagnetic", "kind_of_order_is_decided_in_this_method": false, "net_moment_μB_per_formula_unit": 0.25, "magnetisation_T": 0.006, "site_moments_μB": {"Ir": 0.08}, "spin_polarisation_at_fermi_level_percent": -7, "with_spin_orbit": {"net_spin_moment_μB_per_formula_unit": 0.26}, "without_it_on_the_same_k_points": {"net_spin_moment_μB_per_formula_unit": 0.22}}, "ground_state": {"method": "r²SCAN+rVV10", "program": "dft", "energy_above_hull_meV_per_atom": 54}, "notes_on_the_results": {"notes": ["The polarisation is averaged over about 0.1 eV, and is negative since it favours the minority spin.", "The crystal's relaxation moved far from the starting structure.", "The magnetic order is undecided, since no order with opposed spins was tried. The values are for parallel spins. DFT often gives a metal weak moments that the real one lacks, so this one's may not be real.", "This is the lowest state found from three collinear starts. With the two compared states relaxed and with the full k-points, the best other state, which has no moments, lies 22 meV per Ir higher."]}}